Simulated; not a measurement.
{"series": "Ca through openings in monolayer 1T-HfS₂", "what_changes": "the opening", "about": "These values are gathered from the members' own records, and the series may have further members that aren't given here. A pair of members is compared in the methods that have both. The methods disagree on it if two put it in opposite orders, each by more than any stated margin, and it's otherwise too close to tell if one is within that margin. Signs are counted likewise. A percentage is null where the mean size is within the margin. Agreement between methods doesn't show that they're right.", "quantities": [{"quantity": "the barrier for one neutral atom to pass through, from where it lands on the upper face (0 where it falls into the opening; a low one can hide a deep trap, as it leaves out the energy to get away), in eV", "methods_and_checks": ["Plane-wave PAW DFT in our DFT code, on a neutral, free-standing sheet. r²SCAN+rVV10 (in TaS₂ and NbS₂, rev-vdW-DF2) relaxed the minima and paths, which the learned potential PET-MAD-S 1.6 proposed, and the other functionals are single points at its structures. The barriers are unchecked, as we found no measured one for a metal's passage through a known opening. Against related measurements, mostly on supported sheets or bulk crystals, r²SCAN+rVV10 missed two of our marks. Taking a top under the free atom's energy plus 0.3 eV as passable, it gave 4 of 5 reported outcomes (3 of them inferred with DFT's help), but not the only one that was blocked, Au at bilayer silica. For K on graphene it gave a binding 46% (0.46 eV) stronger, and a height just over 7% lower, than those on graphite, against marks of 25% and 7%. It met our marks on 6 bond lengths in graphene's holes (1.2% off on average; 4 are EXAFS fits of N-doped carbon powders) and on adatoms' sites and magnetism (5 of 6 right, but not Co's site). The search can miss a lower path or minimum. A second one, with other random starts and twice the effort, moved 5 of 58 random cases' barriers by over 0.1 eV: one down by 0.4 eV (53%), and four up by 8 to 14%. Another learned potential led DFT to a barrier over 0.1 eV lower in 2 of 27 (by 4 to 5%), and to such a deeper minimum in 1 of 28 (by 7% of its binding). Cells about twice as large moved 10 barriers by 0.05 eV on average (1.5% of their mean, but 45% of the smallest), and their binding energies by up to 7%, though the cases that depend most on the k-mesh weren't among them. In 4 cases VASP, on the same structures, differed by up to 0.02 eV in the barrier (at most 8%) and up to 0.13 eV in the binding energy (29% of that one)."], "members": [{"member": "no defect", "note": "In r²SCAN+rVV10 the cell's moment is 2 μB at the upper landing and 0 at the top, so the barrier assumes that the spin changes freely on the way. The finer k-mesh moved r²SCAN+rVV10's barrier from 4.93 to 5.37 eV, so it probably depends on the cell's size too. On that mesh the guest leaves a band partly filled, which at this coverage costs an energy that a lone atom wouldn't pay.", "r²SCAN+rVV10": 5.37, "HSE06+rVV10": 5.35, "rev-vdW-DF2": 4.87, "RPBE": 4.88}, {"member": "one S vacancy in the upper face", "note": "In r²SCAN+rVV10 the cell's moment is 2 μB at the upper landing and 0 at the top, so the barrier assumes that the spin changes freely on the way.", "r²SCAN+rVV10": 3.15, "HSE06+rVV10": 3.25, "rev-vdW-DF2": 2.78, "RPBE": 2.71}, {"member": "two S vacancies, one in each face and as close as they can be", "r²SCAN+rVV10": 2.17, "HSE06+rVV10": 2.24, "rev-vdW-DF2": 1.8, "RPBE": 1.88}], "agreement": {"margin": 0.1, "all methods": {"on_each_member's_sign": {"agree": 3, "disagree": 0}, "on_each_pair's_order": {"agree": 3, "disagree": 0}}, "HSE06+rVV10 against r²SCAN+rVV10": {"on_each_member's_sign": {"agree": 3, "disagree": 0}, "on_each_pair's_order": {"agree": 3, "disagree": 0}, "mean_difference": 0.05, "mean_absolute_difference_as_percent_of_the_mean_size": 1.8, "mean_absolute_difference_in_changes_between_members_as_percent_of_their_mean_size": 3.8}, "rev-vdW-DF2 against r²SCAN+rVV10": {"on_each_member's_sign": {"agree": 3, "disagree": 0}, "on_each_pair's_order": {"agree": 3, "disagree": 0}, "mean_difference": -0.413, "mean_absolute_difference_as_percent_of_the_mean_size": 11.6, "mean_absolute_difference_in_changes_between_members_as_percent_of_their_mean_size": 4.1}, "RPBE against r²SCAN+rVV10": {"on_each_member's_sign": {"agree": 3, "disagree": 0}, "on_each_pair's_order": {"agree": 3, "disagree": 0}, "mean_difference": -0.407, "mean_absolute_difference_as_percent_of_the_mean_size": 11.4, "mean_absolute_difference_in_changes_between_members_as_percent_of_their_mean_size": 6.3}}}, {"quantity": "the atom's binding energy in the deepest minimum that was found at the opening with the sheet's atoms in their places, from the free atom (positive where it binds), in eV", "methods_and_checks": ["Plane-wave PAW DFT in our DFT code, on a neutral, free-standing sheet. r²SCAN+rVV10 (in TaS₂ and NbS₂, rev-vdW-DF2) relaxed the minima and paths, which the learned potential PET-MAD-S 1.6 proposed, and the other functionals are single points at its structures. The barriers are unchecked, as we found no measured one for a metal's passage through a known opening. Against related measurements, mostly on supported sheets or bulk crystals, r²SCAN+rVV10 missed two of our marks. Taking a top under the free atom's energy plus 0.3 eV as passable, it gave 4 of 5 reported outcomes (3 of them inferred with DFT's help), but not the only one that was blocked, Au at bilayer silica. For K on graphene it gave a binding 46% (0.46 eV) stronger, and a height just over 7% lower, than those on graphite, against marks of 25% and 7%. It met our marks on 6 bond lengths in graphene's holes (1.2% off on average; 4 are EXAFS fits of N-doped carbon powders) and on adatoms' sites and magnetism (5 of 6 right, but not Co's site). The search can miss a lower path or minimum. A second one, with other random starts and twice the effort, moved 5 of 58 random cases' barriers by over 0.1 eV: one down by 0.4 eV (53%), and four up by 8 to 14%. Another learned potential led DFT to a barrier over 0.1 eV lower in 2 of 27 (by 4 to 5%), and to such a deeper minimum in 1 of 28 (by 7% of its binding). Cells about twice as large moved 10 barriers by 0.05 eV on average (1.5% of their mean, but 45% of the smallest), and their binding energies by up to 7%, though the cases that depend most on the k-mesh weren't among them. In 4 cases VASP, on the same structures, differed by up to 0.02 eV in the barrier (at most 8%) and up to 0.13 eV in the binding energy (29% of that one)."], "members": [{"member": "no defect", "note": "The finer k-mesh moved r²SCAN+rVV10's barrier from 4.93 to 5.37 eV, so it probably depends on the cell's size too. On that mesh the guest leaves a band partly filled, which at this coverage costs an energy that a lone atom wouldn't pay.", "r²SCAN+rVV10": 3.68, "HSE06+rVV10": 3.24, "rev-vdW-DF2": 3.47, "RPBE": 2.97}, {"member": "one S vacancy in the upper face", "note": "In r²SCAN+rVV10 a minimum away from the opening lies 0.15 eV deeper.", "r²SCAN+rVV10": 3.47, "HSE06+rVV10": 3.26, "rev-vdW-DF2": 3.08, "RPBE": 2.69}, {"member": "two S vacancies, one in each face and as close as they can be", "r²SCAN+rVV10": 3.33, "HSE06+rVV10": 3.11, "rev-vdW-DF2": 2.94, "RPBE": 2.57}], "agreement": {"margin": 0.1, "all methods": {"on_each_member's_sign": {"agree": 3, "disagree": 0}, "on_each_pair's_order": {"disagree": 0, "too_close_to_tell": 1}}, "HSE06+rVV10 against r²SCAN+rVV10": {"on_each_member's_sign": {"agree": 3, "disagree": 0}, "on_each_pair's_order": {"disagree": 0, "too_close_to_tell": 1}, "mean_difference": -0.29, "mean_absolute_difference_as_percent_of_the_mean_size": 8.3, "mean_absolute_difference_in_changes_between_members_as_percent_of_their_mean_size": 65.7}, "rev-vdW-DF2 against r²SCAN+rVV10": {"on_each_member's_sign": {"agree": 3, "disagree": 0}, "on_each_pair's_order": {"agree": 3, "disagree": 0}, "mean_difference": -0.33, "mean_absolute_difference_as_percent_of_the_mean_size": 9.4, "mean_absolute_difference_in_changes_between_members_as_percent_of_their_mean_size": 51.4}, "RPBE against r²SCAN+rVV10": {"on_each_member's_sign": {"agree": 3, "disagree": 0}, "on_each_pair's_order": {"agree": 3, "disagree": 0}, "mean_difference": -0.75, "mean_absolute_difference_as_percent_of_the_mean_size": 21.5, "mean_absolute_difference_in_changes_between_members_as_percent_of_their_mean_size": 20.0}}}]}